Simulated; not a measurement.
{"formula": "Sr3Pd2O6", "space_group": "C2/c", "property": "dielectric response", "method": {"name": "r²SCAN perturbation theory, at 0 K", "program": "dft", "known_error": "In our tests against measurements, in r²SCAN, electronic permittivities over 5, in transition metals' compounds, were typically 16% too high (12 crystals), and static ones under 20 in those compounds were 13% off (10, mostly measured at room temperature)."}, "notes": ["The indices and the reflectance, at normal incidence, hold well below the gap and above the vibrations, and the polarisability is by Clausius and Mossotti's relation. A single permittivity is a mean over directions, and the single index and the reflectance follow from the mean electronic permittivity. The principal indices are listed lowest first, and the birefringence is their spread.", "Tensors have x along a and y in the plane of a and b, and a Born tensor is that of the atom at its site's listed position, with a row for each direction of the field. An element's sites are numbered in the structure's order.", "The listed frequencies are harmonic, at Γ and transverse, with each degenerate set given once. Stability away from Γ wasn't calculated.", "The remaining notes are on the crystal's structure and ground state.", "In our tests on compounds of Rh, Ir, Pd, Pt or Au with oxygen or a halogen, the gap in r²SCAN was typically 30 to 50% narrower than HSE06's, which may itself be too wide."], "caution": "Some of these results are doubtful; see the notes after them.", "structure": {"cell": {"a": 9.382, "b": 9.823, "c": 6.738, "beta": 90.57}, "sites": [["Sr", "4e", 0, 0.0964, 0.25], ["Sr", "8f", 0.1849, 0.4254, 0.3735], ["Pd", "4c", 0.25, 0.25, 0], ["Pd", "4e", 0, 0.6836, 0.25], ["O", "8f", 0.0555, 0.331, 0.0436], ["O", "8f", 0.1532, 0.07, 0.933], ["O", "8f", 0.2168, 0.3158, 0.7187]], "relaxed_in": "r²SCAN", "starting_structure": "a guess, made by putting other elements into another crystal's structure, and relaxing or resizing it with learned potentials"}, "values": {"static_permittivity": 12.6, "electronic_permittivity": 5.19, "ionic_permittivity": 7.4, "refractive_index": 2.28, "principal_refractive_indices": [2.112, 2.182, 2.522], "birefringence": 0.41, "reflectance_below_the_gap": 0.152, "electronic_polarisability_Å3_per_formula_unit": 21.6, "static_permittivity_tensor": [[12.9, 0, 1.2], [0, 12.3, 0], [1.2, 0, 12.6]], "electronic_permittivity_tensor": [[5.65, 0, 0.92], [0, 4.76, 0], [0.92, 0, 5.17]], "born_charges_e": [{"site": "Sr1", "mean": 2.75, "tensor": [[3.13, 0, -0.26], [0, 2.63, 0], [-0.3, 0, 2.51]]}, {"site": "Sr2", "mean": 2.67, "tensor": [[2.24, -0.01, -0.2], [0.23, 2.89, 0.28], [-0.18, 0.19, 2.9]]}, {"site": "Pd1", "mean": 2.62, "tensor": [[3.04, -0.61, 1.05], [-0.1, 2.46, -0.28], [1.07, -0.51, 2.37]]}, {"site": "Pd2", "mean": 1.41, "tensor": [[2.59, 0, 1.12], [0, -0.33, 0], [1.17, 0, 1.96]]}, {"site": "O1", "mean": -1.98, "tensor": [[-2.52, 0.67, -0.19], [0.56, -1.25, -0.22], [-0.33, -0.02, -2.18]]}, {"site": "O2", "mean": -2.12, "tensor": [[-1.84, -0.42, -0.12], [-0.59, -2.78, -0.19], [-0.16, -0.32, -1.74]]}, {"site": "O3", "mean": -1.96, "tensor": [[-2.26, 0.42, -0.44], [0.05, -1.24, 0.58], [-0.3, 0.49, -2.4]]}], "infrared_active_frequencies_cm-1": [103, 106, 111, 130, 141, 144, 149, 153, 158, 176, 188, 198, 212, 232, 276, 292, 314, 330, 342, 345, 370, 381, 395, 462, 465, 470, 487, 489, 520, 531, 534, 536, 559], "permittivity_that_each_adds": [0.07, 0.01, 0.42, 0.65, 0.68, 0.52, 0.01, 0.75, 0.72, 0.13, 0.06, 0.21, 0.52, 0.14, 0.01, 0.14, 0.0, 0.02, 0.02, 0.19, 0.01, 0.11, 0.08, 0.22, 0.16, 0.19, 0.09, 0.6, 0.1, 0.3, 0.03, 0.17, 0.07], "other_optical_frequencies_cm-1": [97, 108, 117, 117, 122, 123, 141, 145, 170, 176, 183, 184, 199, 234, 252, 270, 328, 336, 364, 377, 435, 437, 470, 507, 520, 526, 537, 551, 579, 579], "highest_polar_longitudinal_frequency_cm-1": 617}, "ground_state": {"method": "r²SCAN", "program": "dft", "energy_above_hull_meV_per_atom": 0, "magnetic_order": "none"}, "notes_on_the_results": {"notes": ["The k-mesh may be coarse for the vibrations. It wasn't refined further, since a small error in their forces would change the static permittivity by under 4%.", "Of the 7.40 that the ions add to the mean permittivity, 0.75 comes from the vibration at 153 cm⁻¹ (kinetic energy 47% Sr, 41% Pd and 12% O), 0.72 from that at 158 cm⁻¹ (57% Sr, 28% Pd and 14% O) and 0.68 from that at 141 cm⁻¹ (55% Pd and 42% Sr). The lowest vibration that adds 0.1 or more is at 111 cm⁻¹ (80% Sr and 14% Pd), and adds 0.42. The polar vibrations' mean frequency, weighted by what each adds and taken over inverse squares, is 178 cm⁻¹.", "The lowest optical vibration's kinetic energy is 42% Sr, 41% Pd and 17% O, and the highest one's 100% O.", "The structure's symmetry forbids piezoelectricity."]}, "run_times": {"this_property": ["r²SCAN DFPT Γ-point phonons, permittivity and Born charges with their ground state (22 atoms, 48 k-points, further k-points of its own for the field's response): 2.4 min on 16 vCPUs (Intel Xeon)."]}}